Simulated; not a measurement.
{"formula": "Ca6RhPt", "space_group": "Amm2", "property": "relaxed structure and formation energy", "method": {"name": "r²SCAN+rVV10", "program": "our DFT code", "known_error": "On layered crystals in our tests, it missed measured formation enthalpies by 0.08 eV per atom and volumes by 1.9% on average. Its competing phases and elements may have used any of our builds. Put on one zero, their energies agreed within 0.13 meV per atom in nine of ten, but about one magnetic run in fifty ended in another state."}, "notes": ["A learned potential took the relaxation's first steps, and DFT finished it. No distortion of lower symmetry was looked for, except any that an order of spins or orbitals brings, so the crystal may be unstable against one.", "The values with spin–orbit coupling rest on a further run, with no atom moved. All the others leave it out. In our tests on six compounds, our DFT code and VASP differed by 0.01 eV per atom on average in the coupling's effect on the formation energy.", "The hull is built from a list of measured and predicted phases of these elements, in the same method. Most of those were relaxed by a learned potential and then loosely by DFT, which in a few left the potential's cell as it was.", "In our tests the cohesive energies of 22 transition metals missed by 0.4 eV per atom on average, and a compound carries its elements' errors in proportion.", "The states at the Fermi level are averaged over about 0.1 eV.", "A label such as Ca1 counts that element's sites, in the structure's order.", "The formation energy is relative to fcc Ca, fcc Rh and fcc Pt.", "Our list of phases has no other structure of this formula, so none was compared."], "caution": "Some of these results are doubtful; see the notes after them.", "structure": {"cell": {"a": 9.374, "b": 4.061, "c": 12.547}, "sites": [["Ca", "2a", 0, 0, 0], ["Ca", "2b", 0.5, 0, 0.1616], ["Ca", "4c", 0.1796, 0, 0.7326], ["Ca", "4c", 0.3149, 0, 0.432], ["Rh", "2a", 0, 0, 0.3384], ["Pt", "2b", 0.5, 0, 0.8271]], "relaxed_in": "r²SCAN+rVV10", "before_relaxation": {"source": "a calculated one from the Open Quantum Materials Database", "space_group": "Amm2", "cell": {"a": 9.414, "b": 4.085, "c": 12.596}, "sites": [["Ca", "2a", 0, 0, 0], ["Ca", "2b", 0.5, 0, 0.1597], ["Ca", "4c", 0.181, 0, 0.7317], ["Ca", "4c", 0.3139, 0, 0.4312], ["Rh", "2a", 0, 0, 0.338], ["Pt", "2b", 0.5, 0, 0.8258]]}}, "values": {"formation_energy_eV_per_atom": -0.434, "energy_above_hull_meV_per_atom": 13, "cohesive_energy_eV_per_atom": 3.59, "band_gap_eV": 0.0, "states_at_fermi_level_per_eV_per_atom": 0.54, "unenhanced_sommerfeld_coefficient_mJ_per_K2_per_mol_of_atoms": 1.27, "density_g_per_cm3": 3.74, "volume_Å3_per_atom": 29.85, "magnetic_order": "none", "formation_energy_with_spin_orbit_eV_per_atom": -0.42, "band_gap_with_spin_orbit_eV": 0.0, "states_at_fermi_level_with_spin_orbit_per_eV_per_atom": 0.56, "dimensions_of_bonding": 2, "is_polar": true, "nearest_neighbours_Å": {"Ca–Rh": 2.87, "Ca–Pt": 2.9}, "neighbours": {"Ca1": "2 Rh at 2.87 Å (90° apart) and 6 Ca (4 at 3.68 and 2 at 3.75 Å)", "Ca2": "2 Pt at 2.90 Å (89° apart) and 6 Ca (4 at 3.73 and 2 at 3.81 Å)", "Ca3": "2 Rh at 2.95 Å, 1 Pt at 3.23 Å and 6 Ca at 3.37 to 3.75 Å", "Ca4": "2 Pt at 2.98 Å, 1 Rh at 3.18 Å and 5 Ca (2 at 3.46, 1 at 3.47 and 2 at 3.68 Å)", "Rh": "8 Ca (2 at 2.87, 4 at 2.95 and 2 at 3.18 Å)", "Pt": "8 Ca (2 at 2.90, 4 at 2.98 and 2 at 3.23 Å)"}, "lowest_mixture_of_other_formulas": [{"formula": "Ca5Pt2", "space_group": "C2/c", "share_of_atoms": 0.438, "formation_energy_eV_per_atom": -0.699, "structure_is_from": "the Materials Project"}, {"formula": "Ca3Rh", "space_group": "Pnma", "share_of_atoms": 0.375, "formation_energy_eV_per_atom": -0.278, "structure_is_by_analogy": true}, {"formula": "Ca5Rh", "space_group": "Pnma", "share_of_atoms": 0.188, "formation_energy_eV_per_atom": -0.195, "structure_is_from": "the Materials Project"}], "energy_above_that_mixture_meV_per_atom": 13}, "notes_on_the_results": {"notes": ["The strongest bonds, judged by their lengths, form layers, and the shortest contact between those is Ca–Ca at 3.93 Å.", "The relaxed crystal is itself among the listed phases, one from OQMD.", "No moments survive from a start with parallel spins.", "The Ca–Ca contact of 3.93 Å isn't counted as a bond, but is at most 5% longer than the bonds in Ca metal, so the crystal's bonding may well be three-dimensional after all."]}, "run_times": {"relaxation_and_ground_state": ["The learned potential PET-MAD, first guess at the structure, which DFT may not use (8 atoms): 22 s on 4 vCPUs (AMD EPYC).", "Our DFT code, r²SCAN+rVV10 single point, 3 runs (8 atoms): from 14 s (144 k-points, light settings) to 44 s (48 k-points, spin-polarised) on 4 vCPUs (AMD EPYC), summing to 91 s.", "Our DFT code, r²SCAN+rVV10 single point (8 atoms, 384 k-points): 13 s on 16 vCPUs (AMD EPYC).", "Our DFT code, r²SCAN+rVV10 relaxation (8 atoms, 162 k-points, 6 steps): 20 s on 16 vCPUs (AMD EPYC).", "Our DFT code, r²SCAN+rVV10 single point with band energies (8 atoms, 240 k-points, bands at 168 k-points): 15 s on 16 vCPUs (AMD EPYC).", "Our DFT code, r²SCAN+rVV10 single point with density of states (8 atoms, 96 k-points, 768-point k-mesh for the density of states): 15 s on 16 vCPUs (AMD EPYC).", "Our DFT code, r²SCAN+rVV10+SOC single point with density of states (8 atoms, 96 k-points, 768-point k-mesh for the density of states): 52 s on 16 vCPUs (AMD EPYC).", "Together these used 38 vCPU-minutes."]}}